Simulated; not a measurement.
{"formula": "PbCd2HfO6", "space_group": "R3", "property": "spin–orbit splittings at the band edges", "method": {"name": "r²SCAN with spin–orbit coupling", "program": "dft", "known_error": "In our tests on 11 semiconductors with no atom heavier than tellurium, r²SCAN's split-off energies were typically 5% under the measured ones (in Carrier and Wei, arXiv:cond-mat/0403409), while its gaps are usually too narrow, and its spin splittings have had only one test against measurement (Sakano et al., arXiv:1205.3005)."}, "notes": ["The bands, and so the gap, were made self-consistent with spin–orbit coupling, with no atom moved.", "Coordinates of k are in the reciprocal axes of the conventional cell.", "The remaining notes are on the crystal's structure and ground state.", "The gap of an oxide of Zn, Cd, In or tetravalent Sn in r²SCAN is often half the real one."], "values": {"r²SCAN_gap_without_the_coupling_eV": 1.81, "r²SCAN_gap_with_the_coupling_eV": 1.81, "valence_top_at": "near k = (0, 0, 0.25)", "conduction_bottom_at": "Γ", "valence_spin_splitting_meV": 20, "valence_spin_splitting_coefficient_α_eV_Å": 0.07, "conduction_spin_splitting_meV": 0, "conduction_spin_splitting_coefficient_α_eV_Å": "under 0.05"}, "structure": {"cell": {"a": 5.615, "c": 14.531}, "sites": [["Pb", "3a", 0, 0, 0], ["Cd", "3a", 0, 0, 0.2247], ["Cd", "3a", 0, 0, 0.7229], ["Hf", "3a", 0, 0, 0.4998], ["O", "9b", 0.0084, 0.6211, 0.7641], ["O", "9b", 0.0262, 0.395, 0.2616]], "relaxed_in": "r²SCAN", "starting_structure": "a calculated one from the Alexandria database"}, "ground_state": {"method": "r²SCAN", "program": "dft", "energy_above_hull_meV_per_atom": 39, "magnetic_order": "none"}, "notes_on_the_results": {"notes": ["Without the coupling, neither edge is a threefold level that lies clear of the other bands, so no split-off energy is given.", "Spins at the valence edge: the band's two branches lie 20 meV apart. The edge lies 0.108 Å⁻¹ from Γ, where time reversal makes them meet, and 3.3 meV higher than the band there. Near Γ they part by 2αk, with a linear coefficient α of 0.07 eV Å along [0 0 1] and under 0.05 across it. The spins keep mostly to one axis, along [0 0 1]. Their component along it makes up 100% of their squared length, with each direction of k weighted by its splitting squared. But the spin–orbit field that splits the branches keeps less to one axis than the spins do, since they follow it more fully along some axes than along others. The field's share, which is the largest α² over the sum of α² along α's three principal axes, is 63%, and counts as the overall share. Rashba's pattern makes up 0% of the spins' squared length, with the same weights.", "Spins at the conduction edge: the band's two branches lie within 1 meV of each other. Near Γ they have no splitting that is linear in k, or one with a coefficient under 0.05 eV Å. The fit gives about 0.016, which is too small to be resolved here."]}, "run_times": {"this_property": ["r²SCAN+SOC single point with band energies (10 atoms, 4×4×4 k-mesh, with a search for the band edges over many further k-points): 22 s on 16 vCPUs (Intel Xeon)."]}}